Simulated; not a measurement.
{"formula": "La2CoScO6", "space_group": "Fm-3m", "property": "electronic permittivity and Born charges", "method": {"name": "HSE06 perturbation theory, with the ions held, on the structure from r²SCAN+U (U = 2.3 eV on Co)", "program": "dft", "known_error": "In our tests of HSE06 on 19 crystals without moments, the electronic permittivity was typically 2% from the measured one, and at worst 35% too low."}, "notes": ["The indices and the reflectance, at normal incidence, hold well below the gap and above the vibrations, and the polarisability is by Clausius and Mossotti's relation.", "Tensors have x along a and y in the plane of a and b, and a Born tensor is that of the atom at its site's listed position, with a row for each direction of the field.", "The remaining notes are on the crystal's structure and ground state.", "In a compound of low-spin Fe, Co or Ni without moments, the gap in r²SCAN+U can be too wide as well as too narrow."], "caution": "Some of these results are doubtful; see the notes after them.", "structure": {"cell": {"a": 7.802}, "sites": [["La", "8c", 0.25, 0.25, 0.25], ["Co", "4a", 0, 0, 0], ["Sc", "4b", 0.5, 0.5, 0.5], ["O", "24e", 0.2408, 0, 0]], "relaxed_in": "r²SCAN+U (U = 2.3 eV on Co)", "starting_structure": "a calculated one from the Alexandria database"}, "values": {"electronic_permittivity": 5.12, "refractive_index": 2.26, "principal_refractive_indices": [2.264, 2.264, 2.264], "birefringence": 0.0, "reflectance_below_the_gap": 0.15, "electronic_polarisability_Å3_per_formula_unit": 16.4, "electronic_permittivity_tensor": [[5.12, 0, 0], [0, 5.12, 0], [0, 0, 5.12]], "born_charges_e": [{"site": "La", "mean": 4.39}, {"site": "Co", "mean": 2.36}, {"site": "Sc", "mean": 4.3}, {"site": "O", "mean": -2.57, "tensor": [[-3.42, 0, 0], [0, -2.15, 0], [0, 0, -2.15]]}]}, "ground_state": {"method": "r²SCAN+U", "program": "dft", "energy_above_hull_meV_per_atom": 44, "magnetic_order": "none"}, "notes_on_the_results": {"notes": ["The structure's stability wasn't tested in HSE06. In r²SCAN+U a vibration at Γ is imaginary, at 199i cm⁻¹.", "The remaining notes are on the crystal's structure and ground state.", "The crystal lies 44 meV per atom above another structure of this formula, one from our own calculations in space group P2_1/c."]}, "run_times": {"this_property": ["HSE06 single point (10 atoms, 3×3×3 k-mesh): 9 s on 16 vCPUs (Intel Xeon).", "HSE06 DFPT permittivity and Born charges with their ground state (10 atoms, 3×3×3 k-mesh, further k-points of its own for the field's response): 24 s on 16 vCPUs (Intel Xeon).", "Together these used 8.8 vCPU-minutes."]}}